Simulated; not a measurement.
{"formula": "KTaF6", "space_group": "Fm-3m", "property": "Bader charges", "method": {"name": "r²SCAN, with Bader's analysis of the density", "program": "our DFT code", "known_error": "In our tests on over 100 crystals, our DFT code's and VASP's mean charges of an element differed by 0.01 e in the median, and by about 0.3 e at most, in perchlorates, where our DFT code's match a calculation with all the electrons."}, "notes": ["A Bader charge is not an oxidation state: in a salt it's usually smaller, and in an alloy it also counts how the atoms share the space.", "Our own script averages the atoms' charges, and gives any maximum of the density on a bond between two like atoms of a non-metal or metalloid to those atoms.", "The values leave out spin–orbit coupling.", "The remaining notes are on the crystal's structure and ground state.", "The gap of a halide in r²SCAN is typically 25 to 35% too narrow, by our tests.", "With spin–orbit coupling a gap in r²SCAN is usually too narrow, so it needn't be nearer the real one than the gap without."], "structure": {"cell": {"a": 9.101}, "sites": [["K", "4a", 0, 0, 0], ["Ta", "4b", 0.5, 0.5, 0.5], ["F", "24e", 0.2905, 0, 0]], "relaxed_in": "r²SCAN", "starting_structure": "a guess, made by putting other elements into another crystal's structure, and relaxing or resizing it with learned potentials"}, "values": {"mean_charges_e": {"K": 0.94, "Ta": 3.3, "F": -0.71}, "mean_basin_volumes_Å3": {"K": 20.4, "Ta": 8.6, "F": 17.2}}, "ground_state": {"method": "r²SCAN", "program": "our DFT code", "energy_above_hull_meV_per_atom": 13, "magnetic_order": "none"}, "notes_on_the_results": {"notes": ["The basins leave out 30% of the cell, where the density is under 0.001 electrons per bohr³.", "The remaining notes are on the crystal's structure and ground state.", "The crystal's relaxation began in space group R-3 with 8 atoms in the primitive cell, and ended within 0.03 Å of the higher symmetry of space group Fm-3m.", "The crystal lies 13 meV per atom above another structure of this formula, one from the Materials Project in space group P4_2/mcm."]}, "run_times": {"this_property": ["Our DFT code, r²SCAN single point with Bader charges (8 atoms, 6×6×6 k-mesh): 13 s on 4 vCPUs (Intel Xeon)."]}}